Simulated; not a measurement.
{"formula": "AgZn2BO4", "space_group": "I-42m", "property": "phonon spectrum", "method": {"name": "harmonic phonons by finite displacements in r²SCAN", "program": "The DFT code for the forces and phonopy 4.13 for the interpolation, with our own scripts for the force constants and sums", "known_error": "In our tests of r²SCAN on insulators without moments, the highest optical frequency at Γ, without any longitudinal shift, was typically 1.3% from the measured one (91 crystals) and the entropy at 298 K 1.2% (62), with nine in ten within about 6 and 4%, but one soft polar mode was 30% too low."}, "notes": ["The force constants are from frozen waves at 10 distinct wavevectors, on a superlattice that is at least 13 Å across.", "The LO–TO splitting is from Born charges and ε∞ found by perturbation theory with r²SCAN.", "The optical frequencies at Γ are without the shift of the longitudinal modes.", "The sums over the modes are given whether or not the crystal survives to each temperature, and leave out anharmonicity and thermal expansion.", "An instability between the calculated wavevectors could be missed, as could a weak one to a uniform strain.", "The Debye temperature is that of a Debye spectrum with the same mean frequency, and can lie far from the usual one, which rests on the sound waves.", "The dispersion's lines are in the reciprocal axes of the conventional cell, and run from Γ up to the wave that doubles the primitive cell. A point with * is interpolated, which is least sure for the lowest branches, and can make a real mode imaginary. At ζ = 0 the longitudinal modes have their shift for that direction.", "Wavevectors q are in the reciprocal axes of the conventional cell.", "The remaining notes are on the crystal's structure and ground state.", "r²SCAN puts Cu's and Ag's filled d levels too high, so such a compound's gap is typically 0.8 to 1.5 eV too narrow, and can close."], "values": {"has_imaginary_modes": false, "highest_frequency_cm-1": 972, "optical_frequencies_at_gamma_cm-1": [83, 83, 102, 140, 208, 208, 247, 288, 288, 371, 371, 475, 476, 555, 620, 652, 652, 814, 852, 869, 869], "highest_longitudinal_frequency_at_gamma_cm-1": 972, "frequencies_at_zone_boundary_cm-1": {"q = (1/2, 1/2, 0)": [62, 76, 76, 92, 121, 141, 141, 157, 238, 287, 292, 336, 359, 414, 415, 447, 548, 622, 629, 662, 819, 893, 900, 917], "q = (0, 0, 1)": [66, 66, 87, 104, 122, 122, 194, 194, 195, 291, 292, 292, 397, 397, 400, 502, 595, 598, 626, 626, 822, 898, 898, 952], "q = (1/2, 0, 1/2)": [68, 73, 98, 110, 125, 145, 158, 187, 198, 220, 292, 324, 377, 393, 440, 466, 568, 614, 648, 650, 818, 869, 885, 955]}, "dispersion_cm-1": {"(ζ, 0, 0)": {"ζ = 0": [0, 0, 0, 83, 84, 102, 140, 208, 209, 247, 288, 325, 371, 430, 475, 476, 555, 620, 652, 653, 814, 852, 869, 972], "ζ = 1/4*": [39, 54, 86, 88, 111, 120, 148, 184, 204, 247, 288, 326, 374, 408, 464, 474, 561, 620, 650, 651, 816, 850, 883, 964], "ζ = 1/2": [66, 83, 96, 105, 141, 141, 152, 187, 197, 218, 301, 323, 378, 389, 435, 473, 571, 619, 641, 643, 819, 868, 902, 944], "ζ = 3/4*": [68, 85, 90, 108, 121, 131, 176, 182, 208, 245, 305, 311, 386, 398, 408, 488, 585, 607, 631, 632, 821, 889, 916, 934], "ζ = 1": [66, 66, 87, 104, 122, 122, 194, 194, 195, 291, 292, 292, 397, 397, 400, 502, 595, 598, 626, 626, 822, 898, 898, 952]}, "(ζ, ζ, 0)": {"ζ = 0": [0, 0, 0, 83, 84, 102, 140, 208, 209, 247, 288, 325, 371, 430, 475, 476, 555, 620, 652, 653, 814, 852, 869, 972], "ζ = 1/8*": [32, 37, 74, 82, 95, 116, 141, 197, 202, 257, 291, 317, 365, 427, 469, 474, 555, 622, 649, 654, 815, 854, 872, 968], "ζ = 1/4": [57, 64, 81, 89, 127, 144, 160, 167, 193, 269, 296, 314, 353, 422, 453, 467, 553, 626, 640, 657, 817, 864, 880, 956], "ζ = 3/8*": [62, 72, 89, 91, 132, 132, 144, 168, 219, 280, 295, 328, 353, 417, 429, 454, 550, 626, 630, 660, 818, 883, 889, 935], "ζ = 1/2": [62, 76, 76, 92, 121, 141, 141, 157, 238, 287, 292, 336, 359, 414, 415, 447, 548, 622, 629, 662, 819, 893, 900, 917]}, "(0, 0, ζ)": {"ζ = 0": [0, 0, 0, 83, 83, 105, 140, 208, 208, 288, 288, 361, 371, 371, 475, 476, 555, 620, 652, 652, 814, 869, 869, 953], "ζ = 1/4*": [33, 33, 55, 87, 87, 108, 136, 206, 206, 290, 290, 353, 374, 374, 461, 480, 564, 617, 648, 648, 815, 873, 873, 953], "ζ = 1/2": [55, 55, 84, 99, 99, 125, 133, 201, 201, 292, 292, 332, 382, 382, 434, 489, 580, 610, 639, 639, 818, 884, 884, 952], "ζ = 3/4*": [64, 64, 87, 111, 115, 115, 174, 196, 196, 293, 293, 306, 392, 392, 410, 498, 591, 602, 630, 630, 821, 894, 894, 952], "ζ = 1": [66, 66, 87, 104, 122, 122, 194, 194, 195, 291, 292, 292, 397, 397, 400, 502, 595, 598, 626, 626, 822, 898, 898, 952]}}, "density_of_states": {"bin_width_cm-1": 50, "percent_of_modes": [1, 14, 12, 8, 5, 6, 4, 7, 5, 5, 0, 4, 10, 2, 0, 0, 4, 7, 4, 1]}, "mean_frequency_cm-1": 403, "mean_frequency_by_element_cm-1": {"Ag": 97, "Zn": 176, "B": 793, "O": 495}, "debye_temperature_of_the_mean_frequency_K": 773, "widest_gap_cm-1": 152, "branch_groups": [{"branches": 16, "range_cm-1": [0, 502], "kinetic_energy_percent": {"O": 41, "Zn": 37, "Ag": 19}}, {"branches": 4, "range_cm-1": [548, 662], "kinetic_energy_percent": {"O": 95}}, {"branches": 1, "range_cm-1": [814, 822], "kinetic_energy_percent": {"O": 99}}, {"branches": 3, "range_cm-1": [849, 972], "kinetic_energy_percent": {"B": 79, "O": 21}}], "zero_point_energy_meV_per_atom": 74.9, "vibrational_free_energy_meV_per_atom": {"50 K": 75, "100 K": 72, "200 K": 62, "298 K": 44, "600 K": -44, "1000 K": -214}, "vibrational_entropy_J_per_K_mol_atoms": {"50 K": 2.0, "100 K": 6.3, "200 K": 14.0, "298 K": 20.5, "600 K": 34.7, "1000 K": 46.6}, "isochoric_heat_capacity_J_per_K_mol_atoms": {"50 K": 4.0, "100 K": 8.4, "200 K": 14.2, "298 K": 17.9, "600 K": 22.5, "1000 K": 24.0}, "isochoric_specific_heat_at_298_K_J_per_g_K": 0.456, "mean_on_site_force_constant_N_per_m": {"Ag": 82, "Zn": 155, "B": 434, "O": 271}, "rms_displacement_along_one_axis_at_298_K_Å": {"Ag": 0.107, "Zn": 0.085, "B": 0.074, "O": 0.084}, "rms_displacement_along_one_axis_at_0_K_Å": {"Ag": 0.044, "Zn": 0.043, "B": 0.051, "O": 0.054}, "rms_displacement_by_axis_at_298_K_Å": {"Ag": {"c": 0.117, "perpendicular to c": 0.101}, "Zn": {"c": 0.096, "perpendicular to c": 0.079}, "B": {"c": 0.08, "perpendicular to c": 0.07}, "O": {"c": 0.093, "perpendicular to c": 0.079}}}, "structure": {"cell": {"a": 4.756, "c": 7.341}, "sites": [["Ag", "2a", 0, 0, 0], ["Zn", "4d", 0, 0.5, 0.25], ["B", "2b", 0, 0, 0.5], ["O", "8i", 0.1784, 0.1784, 0.3807]], "relaxed_in": "r²SCAN", "starting_structure": "a calculated one from the Alexandria database"}, "ground_state": {"method": "r²SCAN", "program": "dft", "energy_above_hull_meV_per_atom": 45, "magnetic_order": "none"}, "notes_on_the_results": {"notes": ["The zone's boundary is listed only where a wave doubles the cell. The softest mode there has 79% of its kinetic energy on Ag and 12% on Zn, and moves the atoms mostly perpendicular to c. Ag moves furthest."]}, "run_times": {"this_property": ["r²SCAN single point (8 atoms, 864 k-points): 34 s on 4 vCPUs (Intel Xeon).", "r²SCAN single point, 77 runs: from 8 s (8 atoms, 864 k-points) to 3.7 min (32 atoms, 216 k-points) on 16 vCPUs, summing to 82 min.", "r²SCAN DFPT permittivity and Born charges with their ground state (8 atoms, 200 k-points, further k-points of its own for the field's response): 24 s on 4 vCPUs (AMD EPYC).", "phonopy, phonon spectrum and thermal properties from given force constants (8 atoms): 4 s on 4 vCPUs (AMD EPYC).", "phonopy, phonon density of states from given force constants (8 atoms): 2 s on 4 vCPUs (AMD EPYC).", "phonopy, phonon dispersion from given force constants (8 atoms): 2 s on 4 vCPUs (AMD EPYC).", "Together these used 22 vCPU-hours."]}}